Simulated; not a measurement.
{"formula": "BaSn4Te5", "space_group": "Immm", "property": "electric field gradients and quadrupole couplings", "method": {"name": "r²SCAN+rVV10", "program": "dft", "known_error": "In our tests on 74 crystals, 83 quadrupole couplings of various elements lay typically 10% from the measured ones, and within 25% four times in five, though small ones can be far off."}, "notes": ["The gradients are for atoms at rest. Vzz is the tensor's principal value of largest size. A coupling is the size of eQVzz/h, for the isotope's tabulated quadrupole moment Q (Stone, IAEA, INDC(NDS)-0833, 2021). A site's number counts its element's sites in the structure's order.", "Spin–orbit coupling is left out, which can move the gradients at and beside Sn and Te. In our tests it moved some heavy elements' by next to nothing, and Bi's in Bi₂Se₃ by over half.", "The remaining notes are on the crystal's structure and ground state.", "Without spin–orbit coupling, a narrow gap in r²SCAN+rVV10 of a compound of Sb, Te, Hg or Tl can be too wide as well as too narrow.", "With spin–orbit coupling a gap in r²SCAN+rVV10 is usually too narrow, so it needn't be nearer the real one than the gap without."], "caution": "Some of these results are doubtful; see the notes after them.", "values": {"sites": {"Ba": {"Vzz_1e21_V_per_m2": -8.89, "asymmetry": 0.42, "Vzz_axis": "along b (towards a neighbouring Te)", "isotope": "137Ba", "quadrupole_coupling_size_MHz": 50.7, "highest_NQR_line_MHz": 26.1}, "Sn1": {"Vzz_1e21_V_per_m2": 1.13, "asymmetry": 0.53}, "Sn2": {"Vzz_1e21_V_per_m2": 2.66, "asymmetry": 0.17}, "Te1": {"Vzz_1e21_V_per_m2": -35.6, "asymmetry": 0.09}, "Te2": {"Vzz_1e21_V_per_m2": 14.9, "asymmetry": 0.14}, "Te3": {"Vzz_1e21_V_per_m2": 2.48, "asymmetry": 0.82}}}, "structure": {"cell": {"a": 4.562, "b": 6.501, "c": 23.077}, "sites": [["Ba", "2a", 0, 0, 0], ["Sn", "4i", 0, 0, 0.2038], ["Sn", "4i", 0, 0, 0.3976], ["Te", "2d", 0.5, 0, 0.5], ["Te", "4j", 0.5, 0, 0.1108], ["Te", "4j", 0.5, 0, 0.3025]], "relaxed_in": "r²SCAN+rVV10", "starting_structure": "a calculated one from the Alexandria database"}, "ground_state": {"method": "r²SCAN+rVV10", "program": "dft", "energy_above_hull_meV_per_atom": 51, "magnetic_order": "none"}, "notes_on_the_results": {"notes": ["Where the asymmetry is near 1, Vzz's sign and axis say little."]}, "run_times": {"this_property": ["r²SCAN+rVV10 single point with electric field gradients (10 atoms, 120 k-points): 27 s on 4 vCPUs (AMD EPYC)."]}}